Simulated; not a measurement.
{"formula": "AgZnF3", "space_group": "R-3c", "property": "relaxed structure and formation energy", "method": {"name": "r²SCAN", "program": "dft", "known_error": "On oxides and halides in our tests, it missed measured formation enthalpies by 0.07 eV per atom and volumes by 1% on average. Its competing phases and elements may have used any of our builds. Put on one zero, their energies agreed within 0.13 meV per atom in nine of ten, but about one magnetic run in fifty ended in another state."}, "notes": ["The hull is built from a list of measured and predicted phases of these elements, in the same method. Most of those were relaxed by a learned potential and then loosely by DFT, which in a few left the potential's cell as it was.", "In our tests the cohesive energies of 22 transition metals missed by 0.4 eV per atom on average, and a compound carries its elements' errors in proportion.", "The formation energy is relative to fcc Ag, hcp Zn and F₂ molecules.", "r²SCAN puts Cu's and Ag's filled d levels too high, so such a compound's gap is typically 1 to 2 eV too narrow, and can close."], "caution": "Some of these results are doubtful; see the notes after them.", "structure": {"cell": {"a": 5.628, "c": 13.583}, "sites": [["Ag", "6a", 0, 0, 0.25], ["Zn", "6b", 0, 0, 0], ["F", "18e", 0.4259, 0, 0.25]], "relaxed_in": "r²SCAN", "before_relaxation": {"source": "a calculated one from the Alexandria database", "space_group": "R-3c", "cell": {"a": 5.727, "c": 13.965}, "sites": [["Ag", "6a", 0, 0, 0.25], ["Zn", "6b", 0, 0, 0], ["F", "18e", 0.423, 0, 0.25]]}}, "values": {"formation_energy_eV_per_atom": -2.028, "energy_above_hull_meV_per_atom": 0, "cohesive_energy_eV_per_atom": 3.42, "band_gap_eV": 2.19, "gap_is_direct": false, "least_direct_gap_eV": 2.38, "density_g_per_cm3": 6.16, "volume_Å3_per_atom": 12.42, "magnetic_order": "none", "dimensions_of_bonding": 3, "is_polar": false, "nearest_neighbours_Å": {"Zn–F": 2.02, "Ag–F": 2.4}, "neighbours": {"Ag": "9 F (3 at 2.40 and 6 at 2.82 Å) [3 more F at 3.23 Å]", "Zn": "6 F at 2.02 Å [ZnF₆ octahedron]", "F": "2 Zn at 2.02 Å (156° apart) and 3 Ag (1 at 2.40 and 2 at 2.82 Å)"}, "shortest_distances_of_other_pairs_Å": {"Ag–Zn": 3.4, "Ag–Ag": 3.96, "Zn–Zn": 3.96}, "lowest_mixture_of_other_formulas": [{"formula": "Ag2ZnF4", "space_group": "Pbam", "share_of_atoms": 0.7, "formation_energy_eV_per_atom": -1.78, "structure_is_from": "OQMD"}, {"formula": "ZnF2", "space_group": "P4_2/mnm", "share_of_atoms": 0.3, "formation_energy_eV_per_atom": -2.591, "structure_is_from": "the Materials Project"}], "energy_above_that_mixture_meV_per_atom": -5}, "measured": ["Measured on ZnAgF3 (Pm-3m): volume 11.77 Å³/atom (diffraction)."], "notes_on_the_results": {"notes": ["A learned potential took the relaxation's first steps, and DFT finished it. Its relaxation looked for no distortion of lower symmetry, except any that an order of spins or orbitals brings. A separate calculation of its harmonic phonons, in the same method, gave an imaginary mode. That may mean that the crystal would distort at 0 K. These values are for the structure as given.", "Through its 9 F, Ag shares faces with 2 Zn, edges with 6 Ag and 6 Zn, and corners with 6 Ag. Through its 6 F, Zn shares faces with 2 Ag, edges with 6 Ag, and corners with 6 Zn (Zn–F–Zn 156°).", "Learned potentials relaxed some other structures of this formula and put them higher, and DFT didn't calculate them, so one may still be lower. The nearest are in space groups R-3 and Pm-3m, and are estimated to lie about 30 and 40 meV per atom higher.", "The relaxed crystal is itself among the listed phases, one built by analogy.", "No moments survive from a start with parallel spins.", "The band gap is indirect, from the zone-boundary point k = (0, 0.5, 1) to Γ. The least direct gap lies at Γ. Here k is in the reciprocal axes of the conventional cell."]}, "run_times": {"relaxation_and_ground_state": ["The learned potential PET-MAD, first guess at the structure, which DFT may not use (10 atoms): 13 s on 4 vCPUs (Intel Xeon).", "r²SCAN single point, 2 runs (10 atoms): 7 s (4×4×4 k-mesh, spin-polarised) and 7 s (7×7×7 k-mesh) on 4 vCPUs (AMD EPYC).", "r²SCAN relaxation (10 atoms, 4×4×4 k-mesh, 4 steps): 8 s on 4 vCPUs (AMD EPYC).", "r²SCAN single point with band energies, 2 runs (10 atoms, 4×4×4 k-mesh): 5 s (bands at 21 k-points) and 7 s (bands at 61 k-points) on 4 vCPUs (AMD EPYC).", "Together these used 3.1 vCPU-minutes."]}}